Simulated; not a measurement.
{"formula": "Al2Ge2O7", "space_group": "C2/c", "property": "point defect", "of": {"defect": "Cl on O's site", "site": ["O", "4e", 0, 0.6657, 0.25]}, "method": {"name": "HSE06 supercell at one k-point, with the atoms held where r²SCAN left them after a search in PBEsol, and corrected for its size", "program": "VASP 6.6.1, with our DFT code for the band gap and the permittivities, and pydefect 0.10.1 for the correction", "known_error": "Twenty donors' levels were 0.13 eV from measured ones on average, but the eight deeper than 0.1 eV were 0.3 off and the worst 1.2."}, "notes": ["The remaining notes are on the crystal's structure and ground state.", "The gap in r²SCAN is typically 20 to 30% too narrow, by our tests."], "caution": "Some of these results are doubtful; see the notes after them.", "structure": {"cell": {"a": 7.159, "b": 7.742, "c": 9.716, "beta": 110.5}, "sites": [["Al", "8f", 0.1706, 0.0769, 0.4788], ["Ge", "8f", 0.2406, 0.2518, 0.7945], ["O", "4e", 0, 0.6657, 0.25], ["O", "8f", 0.1008, 0.0831, 0.1026], ["O", "8f", 0.2111, 0.2723, 0.3714], ["O", "8f", 0.2135, 0.4314, 0.1016]], "relaxed_in": "r²SCAN", "starting_structure": "a measured one from the Crystallography Open Database"}, "values": {"host_band_gap_eV": 5.62, "stable_charges": [1, -1], "further_charges_may_be_stable": true, "transition_levels": [{"charges": "+1/-1", "above_valence_band_eV": 4.15, "below_conduction_band_eV": 1.47}]}, "ground_state": {"method": "r²SCAN", "program": "our DFT code", "energy_above_hull_meV_per_atom": 28, "magnetic_order": "none"}, "notes_on_the_results": {"notes": ["Charges from +1 to −3 were calculated, in a supercell of 88 atoms whose images lie 9.8 Å apart. There, at one mean-value k-point, away from Γ, VASP relaxed 18 defect structures with PBEsol, and then, with r²SCAN, the best at each charge that the defect held. A relaxation stops, often at its first step in the second functional, once it is predicted to gain under 4 meV more in the first or 8 meV in the second, and that gain is counted. One that runs out of steps may have up to 50 meV left. The size correction (after Kumagai and Oba) uses a static permittivity of 6.1 to 9.1 by axis. Of three sites it is on the one that is lowest at a charge of +1, by 0.83 and 1.12 eV in PBEsol. Its other charges were started only there, and on another site its levels may differ. Of the four sites that O has, only three were calculated.", "VASP then ran HSE06 on five of the defect's structures and on the perfect cell, with the atoms held. Those are the states that were stable in r²SCAN or might become so, and the hybrid hasn't tested any other charge. The valence-band top is the perfect cell's highest level, moved by r²SCAN's step from its k-point to the true top, and the gap of 5.6 eV is HSE06's by our DFT code.", "The study in r²SCAN has these doubts. At a charge of 0 the electron is loosely trapped. In our tests such ones came out up to 1.1 eV deeper than in HSE06, so that charge's energy and levels aren't settled. A charge more negative than −1 would be unusual for this defect, and isn't counted. Its last electrons may be trapped on the host's atoms beside it. Whether a charge more negative than −1 is stable isn't known, since that turns on an energy that this method can't give. The hybrid ran only on its structures, so a level beside a charge of −2 isn't settled here either.", "As the Fermi level rises through the gap, the defect's charge seems to go from +1 to −1, then −2. (+1/−1) lies 4.15 eV above the valence-band top and 1.47 eV below the conduction-band bottom. It takes more than one electron at once (negative U), and there the charge 0 lies 0.67 eV higher. (−1/−2) isn't settled, and came out 5.56 eV above the valence-band top and 0.06 eV below the conduction-band bottom.", "Counting from the valence-band top, the study from r²SCAN's energies, in the same gap, has (+1/0) at 4.08 eV; (0/−1) unsettled at 4.13 eV; (−1/−2) at 5.47 eV. That study's energy at a charge of 0 isn't plain r²SCAN's, whose self-interaction tends to spread a carrier. The trapped electron's energy is taken from its orbital, as calculated in the same structure without that carrier. Not all of that study's levels are settled.", "At a charge of +1, it has 2 Ge at 2.26 Å, where O had 2 Ge at 1.74 Å. At a charge of −1, it has 2 Al at 2.34 to 2.47 Å, 4 O at 2.65 to 2.82 Å and 1 Ge at 2.76 Å, where O had 2 Ge at 1.74 Å and 1 O at 2.84 Å (of which 2 Ge are now 3.07 to 3.38 Å away), and lies 2.5 Å off the site, and one O atom has moved 1.5 Å away from the defect's site. At a charge of −2, with one unpaired electron and 57% of the atoms' spin on two Ge, it has 2 Al at 2.31 to 2.71 Å, 1 Ge at 2.56 Å and 3 O at 2.62 to 2.79 Å, where O had 2 Ge at 1.74 Å (of which 2 Ge are now 3.14 to 3.50 Å away), and lies 2.5 Å off the site, and one O atom has moved 1.6 Å away from the defect's site.", "With self-interaction taken out, the study in r²SCAN traps an electron 1.54 eV from the conduction-band bottom, at a charge of 0. Methods can differ by half an eV or more on such a carrier, even on one structure.", "That near the conduction-band bottom, and at so high a charge, (−1/−2) may not lie in the gap at all, given the error of the correction for the cell's size.", "At a charge of −1 and −2 it has moved so far that it is really an interstitial beside a vacancy. Only the nearest neighbours are listed, so longer bonds may be left out.", "HSE06 often makes so wide a gap too narrow, by a few tenths of an eV or, in the widest, by over 2 eV, so levels may lie further from one edge or both than is given, and one just inside the true gap may be missed."]}, "run_times": {"this_property": ["Our DFT code, r²SCAN single point (22 atoms, 45 k-points): 7 s on 4 vCPUs (AMD EPYC 9R45).", "Our DFT code, HSE06 single point with band energies (22 atoms, 30 k-points, bands at 1 k-point): 48 s on 16 vCPUs (AMD EPYC).", "Our DFT code, r²SCAN single point with band energies (22 atoms, 75 k-points, bands at 4 k-points): 14 s on 4 vCPUs (AMD EPYC).", "Our DFT code, r²SCAN DFPT Γ-point phonons, permittivity and Born charges with their ground state (22 atoms, 45 k-points, further k-points of its own for the field's response): 35 s on 16 vCPUs (AMD EPYC).", "pydefect, finite-size charge corrections, 26 runs: 2 to 3 s each on 4 vCPUs, summing to 59 s.", "Its runs, timed or not, include those on the perfect crystal, and the semilocal search for the defect's structures."]}}